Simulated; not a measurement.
{"formula": "Ca2VWO6", "space_group": "I4/m", "property": "magnetic ordering temperature, exchange couplings and magnons", "method": {"name": "r²SCAN+U (U = 1 eV on V and 3 eV on W) fit to collinear orders' energies, with a classical Monte Carlo", "program": "The DFT code and UppASD 6.0.2", "known_error": "On oxides and fluorides with a U it was mostly too low, and came within a quarter of the measured ordering temperature for 7 of 9 in our first test but only 1 of 11 in a second, where it gave 0.1 to 2 times the measured one, and it was far too high for a ferromagnetic iodide."}, "notes": ["These values belong to the calculated collinear order, which may well not be the real one, and another order would have others.", "The couplings are from the energies of collinear orders, with the relaxed crystal held. 14 runs were made, in cells of up to 20 atoms. The k-meshes have 36 to 75 points.", "The model leaves out anisotropy, which can hold a collinear order against a small gain.", "The Curie–Weiss temperature is much rougher than an ordering temperature, and can have the wrong sign where couplings compete.", "A coupling's neighbours are the number of such pairs that an atom of its first site has, on average.", "With a U the couplings and magnons may still be too strong. Classical spins order too low, which can hide that in the temperature.", "The values leave out spin–orbit coupling.", "The remaining notes are on the crystal's structure and ground state.", "The gap in r²SCAN+U may be too narrow, but a U on Mo or W can also open a gap in a crystal that is really a metal.", "The magnetic orders were compared without spin–orbit coupling, which is strong on W, and can change which is lowest.", "r²SCAN+U can choose the wrong magnetic order, or give one to a crystal that really has none."], "caution": "Some of these results are doubtful; see the notes after them.", "values": {"neel_temperature_K": null, "mean_field_temperature_K": null, "curie_weiss_temperature_K": 18, "model_keeps_the_order": false, "magnon_bandwidth_meV": null, "mean_spins_with_what_they_induce_μB": {"V": 2.0, "W": 1.0}, "chief_couplings": [{"pair": "V–W", "distance_Å": 3.85, "neighbours": 4, "spins": "half opposed", "J_meV": 11.1}, {"pair": "V–W", "distance_Å": 3.91, "neighbours": 2, "spins": "parallel", "J_meV": 7.5}, {"pair": "W–W", "distance_Å": 5.45, "neighbours": 4, "spins": "opposed", "J_meV": -9.6}, {"pair": "W–W", "distance_Å": 5.49, "neighbours": 8, "spins": "half opposed", "J_meV": 0.11}, {"pair": "V–V", "distance_Å": 5.49, "neighbours": 8, "spins": "half opposed", "J_meV": -5.6}]}, "structure": {"cell": {"a": 5.451, "c": 7.818}, "sites": [["Ca", "4d", 0, 0.5, 0.25], ["V", "2a", 0, 0, 0], ["W", "2b", 0, 0, 0.5], ["O", "4e", 0, 0, 0.2572], ["O", "8h", 0.1869, 0.3097, 0]], "relaxed_in": "r²SCAN+U (U = 1 eV on V and 3 eV on W)", "starting_structure": "a calculated one from the Open Quantum Materials Database"}, "ground_state": {"method": "r²SCAN+U", "program": "dft", "energy_above_hull_meV_per_atom": 37, "magnetic_order": "antiferromagnetic"}, "notes_on_the_results": {"notes": ["They are fitted to E = −Σ J e·e over pairs of unit vectors, so a positive J favours parallel spins. There are 7 couplings, out to 6.7 Å, which take in those of longer bonds. Of the couplings, 2 are too small to tell from none, and taken as none. The fit misses the energies by 0.18 meV per spin, where those energies span 68 meV per spin.", "All of one atom's couplings add up to: V +15.0, W +53.5 meV. In such a sum each counts as positive where it favours this order. In the model, parallel spins lie 7.9 meV per spin above this order, with the structure held.", "Cooled in UppASD, the model ends in a spiral or canted state, 7.3 meV per spin below this order. That gain is 29.8% of the cooled state's energy. In that state the V–W pairs at 3.85 Å that are opposed in this order have a mean cosine of +0.14, and the V–V pairs at 5.49 Å that are parallel in this order have a mean cosine of −0.88.", "In a classical Monte Carlo (UppASD) the cooled state orders at 140 K, against 208 K in mean field. Since that state isn't the collinear order that was calculated, neither of its temperatures is given as a value.", "With the same couplings, quantum spins that all had one S would have mean-field and Curie–Weiss temperatures (S + 1)/S times as large as these classical ones. But the model's moments differ in size, and if the real spins do too, no such factor holds.", "The remaining notes are on the crystal's structure and ground state.", "Another structure of this formula, one from the Materials Project in space group P2_1/c, lies 34 meV per atom below the crystal.", "The lowest calculated mixture of competing phases rests on the fitted energy of W, with which that metal's compounds are usually off by 0.1 eV for each of its atoms, and seldom by over 0.3. Alloys and other metal-rich compounds of W are left out in r²SCAN+U, and one of them might lower the mixture."]}, "run_times": {"this_property": ["r²SCAN+U single point, 12 runs (spin-polarised): from 15 s to 23 s (both of those: 20 atoms, 36 k-points) on 4 vCPUs, summing to 3.8 min.", "r²SCAN+U single point, 2 runs (20 atoms, 60 k-points, spin-polarised): 14 s each on 16 vCPUs (AMD EPYC).", "UppASD, classical Heisenberg Monte Carlo temperature scan with the model's ground state (4 spins and 32 couplings per cell, supercells of some thousands of spins): 34 s on 16 vCPUs (AMD EPYC).", "Together these used 32 vCPU-minutes."]}}